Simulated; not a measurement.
{"material": "TiGe₂ on BAs(001)", "family": "semiconductors under one contact", "design": {"semiconductor": "BAs", "face": "(001)", "contact": "TiGe2"}, "name": "TiGe₂ on BAs(001)", "semiconductor": "BAs", "semiconductor_face": "(001)", "contact": "TiGe2", "contact_structure": "C54", "contact_space_group": "Fddd", "spin": "none, so any magnetic order is left out", "terminating_element": null, "segregated_element": null, "method": "Periodic cells of alternating semiconductor and contact, each with two interfaces and its own orientation of the contact, which takes the strain. The learned potential PET-MAD chose each cell's endings and arrangement. Our DFT code then relaxed all but the semiconductor's middle in r²SCAN (PAW, 480 eV). A barrier joins r²SCAN's Fermi level to the bulk's HSE06 band edges through the electrostatic potential in that middle, with spin–orbit coupling in the valence edge. It and the interface energy are means of the cell's two interfaces. The interface energy is against the bulk semiconductor and the strained contact, whose strain energy is the learned potential's, at the chemical potentials given, which are in the middle of any range that is left free, and against the pure element for any added atoms. That with no reservoir has each cell at the potentials that favour it least, of those that the two crystals allow. A relaxation has settled once its forces are under 0.12 eV/Å and the next step promises under 0.03 eV, or once they are under 0.35 eV/Å and two steps have gained under 0.03 eV.", "check_against_measurements": {"summary": "The calculated electron barriers were compared with 84 published values, for cleanly laid metals and a few silicides on 16 semiconductors, and their difference between two semiconductors under one contact was 0.42 eV off (root mean square), or 0.38 eV without two partly finished cases. Diamond, SiC, GaN and ZnO were then set aside, as their barriers had been 0.6 to 1.2 eV off in separate checks of changing the contact, and on the other eleven it was 0.30 eV off, against 0.58 eV for predicting none, with barriers that were 0.16 eV too low on average, and nearly 0.4 eV on ZnS, ZnTe and CdTe. The difference between two contacts on one III–V crystal was worse than predicting none, and so was that between two nitrides or other such compounds on Si or Ge. On Ge, counting a later comparison, six of the seven contacts that were calculated under 0.35 eV measure 0.49 to 0.60. The ordered alloys, InAs, GaSb, AlSb, AlP, BP, BAs, BeTe, CdSe, the polar faces of CdS, compound contacts on any of these but Si and Ge, hole barriers, interface energies and the effect of changing the face are unchecked.", "properties": {"electron barrier": {"bar": "missed, with an error in a change of 0.42 eV, against a bar of 0.40 and 1.50 for predicting no change, once two partly finished cases are counted", "least_change_taken_as_resolved": "0.45 eV"}}, "failed": {"a barrier's change between two contacts on one III–V crystal": "an error in a change of 0.22 eV, against a bar of 0.40 and 0.17 for predicting no change", "a barrier's change between two nitrides or other such compounds on Si or Ge": "an error in a change of 0.36 eV, against a bar of 0.40 and 0.26 for predicting no change"}}, "notes": ["with one cell, the barrier is that of the arrangement found, and another search could give a different one", "arsenic's chemical potential is against its layers as r²SCAN relaxed them, which lie much further apart than in grey arsenic", "every interface is clean and at 0 K; the search lets the outer 3 to 4 Å of each crystal mix, which for a reactive metal can take up most or all of the contact, as that may be only 11 Å thick", "the search is short and can miss the lowest arrangement, and the barriers have no image lowering or band bending", "the k-mesh is shifted to leave out the zone's centre, so states at a band's very edge aren't sampled; a negative barrier means that the Fermi level lies in the band, and its size is rough", "VASP supplied the band edges' small steps from the k-mesh to the true extrema, and the spin–orbit shift"], "caution": "Some of these results are doubtful; see the notes after them.", "electron_barrier_eV": 1.17, "hole_barrier_eV": 0.6, "hse06_band_gap_eV": 1.76, "interface_energy_J_per_m2": 1.03, "interface_energy_with_no_reservoir_J_per_m2": 1.58, "values_are": "means over the cells", "cells_without_a_result": 0, "barrier_standard_error_eV": 0.14, "barrier_standard_error_is": "from the 0.14 eV by which such a contact's cells usually scatter", "chemical_potentials_against_the_elements_eV": {"B": -0.1, "As": -0.1, "Ti": -0.6, "Ge": -0.3}, "cells": [{"contact_face": "(111)", "contact_strains_percent": [1.0, -6.9], "area_angstrom2": 68.7, "formula": "As62B54Ge39Ti26", "electron_barrier_eV": 1.17, "hole_barrier_eV": 0.6, "interface_energy_J_per_m2": 1.03, "rough_electron_barriers_at_the_semiconductors_upper_and_lower_faces_from_the_field_in_its_middle_eV": [1.24, 1.09], "k_mesh": [4, 4, 1], "largest_force_eV_per_angstrom": 0.049, "relaxation_settled": true, "thickest_mixed_layer_angstrom": 1.0, "contact_atoms": 65, "contact_atoms_over_3.6_angstrom_from_the_semiconductors": 42, "structure_from_the_learned_potential": {"lattice_angstrom": [[-3.384, 6.769, 0.0], [-6.769, -6.769, 0.0], [1.055, 3.056, 38.693]], "species": ["Ge", "Ge", "Ge", "Ge", "Ge", "Ge", "Ge", "Ge", "Ge", "Ti", "Ti", "Ti", "Ti", "Ti", "Ti", "As", "Ti", "As", "As", "As", "As", "As", "As", "B", "B", "B", "B", "B", "B", "As", "As", "As", "As", "As", "As", "B", "B", "B", "B", "B", "B", "As", "As", "As", "As", "As", "As", "B", "B", "B", "B", "B", "B", "As", "As", "As", "As", "As", "As", "B", "B", "B", "B", "B", "B", "As", "As", "As", "As", "As", "As", "B", "B", "B", "B", "B", "B", "As", "As", "As", "As", "As", "As", "B", "B", "B", "B", "B", "B", "As", "As", "As", "As", "As", "As", "B", "B", "B", "B", "B", "B", "As", "As", "As", "As", "As", "As", "B", "B", "B", "B", "B", "B", "As", "As", "As", "As", "As", "As", "B", "B", "B", "B", "B", "B", "As", "As", "As", "As", "As", "As", "Ti", "As", "Ge", "Ge", "Ti", "Ge", "Ti", "Ti", "Ti", "Ge", "Ti", "Ti", "Ge", "Ge", "Ge", "Ge", "Ge", "Ge", "Ge", "Ge", "Ge", "Ge", "Ge", "Ti", "Ti", "Ti", "Ti", "Ti", "Ti", "Ge", "Ge", "Ge", "Ge", "Ge", "Ge", "Ge", "Ge", "Ge", "Ge", "Ge", "Ge", "Ti", "Ti", "Ti", "Ti", "Ti", "Ti", "Ge", "Ge", "Ge"], "cartesian_positions_angstrom": [[-6.82, -4.947, -13.416], [-5.649, -0.383, -13.342], [-4.65, 4.096, -13.318], [-2.032, 3.557, -13.209], [-7.494, 1.295, -12.926], [-3.01, -0.971, -12.765], [-5.634, -2.757, -12.049], [-4.713, 1.742, -11.934], [-3.511, 6.218, -11.868], [-2.112, 1.27, -11.837], [-7.65, -1.144, -11.792], [-6.606, 3.426, -11.448], [-5.694, -5.187, -10.958], [-3.32, 3.747, -10.939], [-4.5, -0.585, -10.766], [-7.658, -3.544, -10.629], [-1.6, -0.261, -9.62], [-3.393, 1.674, -9.201], [-6.816, -1.072, -9.114], [-3.347, -2.086, -9.053], [-6.852, 1.514, -9.034], [-3.27, 4.974, -8.812], [-6.762, -5.181, -8.757], [-5.081, -1.644, -7.904], [-5.083, 1.661, -7.876], [-1.769, 1.65, -7.784], [-5.063, 5.025, -7.757], [-8.379, -1.59, -7.71], [-8.43, 1.687, -7.656], [-5.046, 0.003, -6.629], [-5.105, -3.334, -6.612], [-5.07, 3.34, -6.609], [-8.434, -3.369, -6.596], [-1.73, -0.025, -6.547], [-8.453, 0.02, -6.474], [-3.41, -0.004, -5.371], [-3.378, 3.389, -5.407], [-6.78, -6.773, -5.35], [-6.766, -3.396, -5.382], [-6.73, 0.002, -5.371], [-3.393, -3.368, -5.415], [-3.38, 1.699, -4.193], [-3.392, 5.067, -4.184], [-6.773, -5.073, -4.178], [-6.764, -1.697, -4.186], [-6.761, 1.704, -4.195], [-3.386, -1.695, -4.188], [-1.692, -1.692, -2.992], [-1.692, 1.692, -2.992], [-8.461, -1.692, -2.992], [-5.077, -5.077, -2.992], [-5.077, -1.692, -2.992], [-5.077, 1.692, -2.992], [-1.692, 0.0, -1.795], [-8.461, -3.384, -1.795], [-8.461, 0.0, -1.795], [-5.077, -3.384, -1.795], [-5.077, 0.0, -1.795], [-5.077, 3.384, -1.795], [-3.384, 3.384, -0.598], [-6.769, -6.769, -0.598], [-6.769, -3.384, -0.598], [-6.769, 0.0, -0.598], [-3.384, -3.384, -0.598], [-3.384, 0.0, -0.598], [-3.384, 5.077, 0.598], [-6.769, -5.077, 0.598], [-6.769, -1.692, 0.598], [-6.769, 1.692, 0.598], [-3.384, -1.692, 0.598], [-3.384, 1.692, 0.598], [-1.692, 1.692, 1.795], [-8.461, -1.692, 1.795], [-8.461, 1.692, 1.795], [-5.077, -1.692, 1.795], [-5.077, 1.692, 1.795], [-1.692, -1.692, 1.795], [-8.461, -3.384, 2.992], [-8.461, 0.0, 2.992], [-5.077, -3.384, 2.992], [-5.077, 0.0, 2.992], [-5.077, 3.384, 2.992], [-1.692, 0.0, 2.992], [-10.155, -0.002, 4.189], [-6.77, -3.386, 4.187], [-6.769, -0.003, 4.187], [-3.384, -3.386, 4.186], [-3.385, -0.001, 4.188], [-3.385, 3.384, 4.187], [-6.774, -5.076, 5.383], [-6.772, -1.696, 5.383], [-6.767, 1.69, 5.38], [-3.38, -1.694, 5.382], [-3.383, 1.694, 5.381], [-3.388, 5.074, 5.386], [-5.075, -1.692, 6.569], [-8.462, 1.682, 6.568], [-5.073, 1.706, 6.576], [-8.465, -1.71, 6.581], [-1.698, 1.689, 6.586], [-1.694, -1.689, 6.589], [-5.069, -3.394, 7.75], [-5.065, 0.014, 7.754], [-8.468, -0.016, 7.761], [-1.697, 0.005, 7.788], [-5.075, 3.393, 7.794], [-1.71, 3.369, 7.796], [-6.761, -0.004, 8.919], [-6.752, -3.419, 8.938], [-3.399, -3.36, 8.968], [-3.394, 0.028, 8.982], [-3.382, 6.724, 8.978], [-3.4, 3.392, 9.031], [-6.742, -1.715, 10.066], [-6.76, 1.69, 10.112], [-6.738, -5.128, 10.15], [-3.41, -1.646, 10.171], [-3.422, 1.696, 10.232], [-3.405, 5.085, 10.254], [-8.366, -1.672, 11.293], [-5.131, -1.663, 11.332], [-1.646, 1.67, 11.354], [-8.404, 1.644, 11.363], [-5.164, 1.69, 11.419], [-1.769, -1.647, 11.442], [-8.174, -3.358, 12.44], [-4.88, -3.343, 12.499], [-8.008, -0.098, 12.587], [-5.462, -0.019, 12.629], [-5.398, 3.415, 12.625], [-1.959, 0.063, 12.659], [-6.52, -5.125, 13.323], [-3.275, 3.283, 13.838], [-0.715, -0.354, 14.845], [-6.453, -2.817, 14.833], [-3.831, -3.43, 14.9], [-5.289, 1.735, 15.032], [-8.504, -1.153, 15.147], [-2.781, 1.17, 15.194], [-5.224, -0.719, 15.966], [-2.729, -1.344, 16.07], [-6.364, -5.147, 16.175], [-4.034, 3.902, 16.204], [-7.306, 0.921, 16.164], [-8.333, -3.525, 16.457], [-5.134, -3.055, 17.317], [-4.059, 1.391, 17.45], [-9.69, -0.794, 17.452], [-5.978, 3.099, 17.722], [-7.106, -1.376, 17.695], [-1.512, 0.825, 17.743], [-2.846, 3.517, 18.737], [-8.476, 1.285, 18.658], [-3.993, -1.014, 18.644], [-7.077, -3.817, 19.052], [-5.968, 0.684, 19.089], [-4.846, 5.184, 19.057], [-3.853, -3.442, 19.995], [-2.716, 1.08, 20.02], [-8.355, -1.164, 19.995], [-4.71, 2.762, 20.391], [-6.947, -6.251, 20.358], [-5.82, -1.752, 20.353], [-8.331, -3.566, 21.348], [-7.215, 0.928, 21.376], [-2.694, -1.329, 21.338], [-3.507, 4.873, 21.652], [-5.763, -4.168, 21.68], [-4.633, 0.336, 21.656], [-7.156, -1.484, 22.672], [-6.031, 3.029, 22.696], [-1.506, 0.805, 22.689], [-4.607, -2.062, 22.975], [-3.494, 2.459, 22.98], [-9.144, 0.2, 23.027], [-4.754, 5.115, 23.921], [-7.028, -3.923, 23.973], [-5.827, 0.616, 23.955], [-9.044, -2.283, 24.366], [-7.88, 2.296, 24.38], [-3.333, -0.017, 24.313]]}, "structure_relaxed_in_r2scan": {"lattice_angstrom": [[-3.384, 6.769, 0.0], [-6.769, -6.769, 0.0], [1.102, 3.046, 38.888]], "species": ["Ge", "Ge", "Ge", "Ge", "Ge", "Ge", "Ge", "Ge", "Ge", "Ti", "Ti", "Ti", "Ti", "Ti", "Ti", "As", "Ti", "As", "As", "As", "As", "As", "As", "B", "B", "B", "B", "B", "B", "As", "As", "As", "As", "As", "As", "B", "B", "B", "B", "B", "B", "As", "As", "As", "As", "As", "As", "B", "B", "B", "B", "B", "B", "As", "As", "As", "As", "As", "As", "B", "B", "B", "B", "B", "B", "As", "As", "As", "As", "As", "As", "B", "B", "B", "B", "B", "B", "As", "As", "As", "As", "As", "As", "B", "B", "B", "B", "B", "B", "As", "As", "As", "As", "As", "As", "B", "B", "B", "B", "B", "B", "As", "As", "As", "As", "As", "As", "B", "B", "B", "B", "B", "B", "As", "As", "As", "As", "As", "As", "B", "B", "B", "B", "B", "B", "As", "As", "As", "As", "As", "As", "Ti", "As", "Ge", "Ge", "Ti", "Ge", "Ti", "Ti", "Ti", "Ge", "Ti", "Ti", "Ge", "Ge", "Ge", "Ge", "Ge", "Ge", "Ge", "Ge", "Ge", "Ge", "Ge", "Ti", "Ti", "Ti", "Ti", "Ti", "Ti", "Ge", "Ge", "Ge", "Ge", "Ge", "Ge", "Ge", "Ge", "Ge", "Ge", "Ge", "Ge", "Ti", "Ti", "Ti", "Ti", "Ti", "Ti", "Ge", "Ge", "Ge"], "cartesian_positions_angstrom": [[-6.859, -4.853, -13.495], [-5.731, -0.277, -13.432], [-4.716, 4.182, -13.405], [-2.113, 3.609, -13.272], [-7.516, 1.39, -12.932], [-3.119, -0.882, -12.93], [-5.686, -2.651, -12.067], [-4.76, 1.813, -11.906], [-3.564, 6.295, -11.96], [-2.166, 1.343, -11.913], [-7.724, -1.08, -11.946], [-6.644, 3.538, -11.575], [-5.813, -5.078, -11.037], [-3.366, 3.848, -10.998], [-4.525, -0.53, -10.852], [-7.715, -3.438, -10.68], [-1.628, -0.283, -9.725], [-3.374, 1.717, -9.196], [-6.804, -1.168, -9.057], [-3.371, -2.067, -9.09], [-6.854, 1.493, -9.013], [-3.293, 4.996, -8.804], [-6.733, -5.258, -8.778], [-5.077, -1.668, -7.884], [-5.077, 1.658, -7.885], [-1.749, 1.663, -7.795], [-5.085, 5.034, -7.763], [-8.389, -1.615, -7.702], [-8.432, 1.644, -7.648], [-5.035, -0.003, -6.627], [-5.102, -3.363, -6.604], [-5.08, 3.334, -6.618], [-8.43, -3.384, -6.593], [-1.726, -0.024, -6.552], [-8.441, -0.003, -6.459], [-3.395, -0.003, -5.369], [-3.382, 3.381, -5.409], [-6.784, -6.78, -5.35], [-6.764, -3.397, -5.376], [-6.722, -0.009, -5.362], [-3.391, -3.383, -5.409], [-3.383, 1.695, -4.191], [-3.393, 5.061, -4.184], [-6.772, -5.08, -4.176], [-6.759, -1.701, -4.18], [-6.762, 1.695, -4.191], [-3.384, -1.7, -4.19], [-1.692, -1.692, -2.992], [-1.692, 1.692, -2.992], [-8.461, -1.692, -2.992], [-5.077, -5.077, -2.992], [-5.077, -1.692, -2.992], [-5.077, 1.692, -2.992], [-1.692, 0.0, -1.795], [-8.461, -3.384, -1.795], [-8.461, 0.0, -1.795], [-5.077, -3.384, -1.795], [-5.077, 0.0, -1.795], [-5.077, 3.384, -1.795], [-3.384, 3.384, -0.598], [-6.769, -6.769, -0.598], [-6.769, -3.384, -0.598], [-6.769, 0.0, -0.598], [-3.384, -3.384, -0.598], [-3.384, 0.0, -0.598], [-3.384, 5.077, 0.598], [-6.769, -5.077, 0.598], [-6.769, -1.692, 0.598], [-6.769, 1.692, 0.598], [-3.384, -1.692, 0.598], [-3.384, 1.692, 0.598], [-1.692, 1.692, 1.795], [-8.461, -1.692, 1.795], [-8.461, 1.692, 1.795], [-5.077, -1.692, 1.795], [-5.077, 1.692, 1.795], [-1.692, -1.692, 1.795], [-8.461, -3.384, 2.992], [-8.461, 0.0, 2.992], [-5.077, -3.384, 2.992], [-5.077, 0.0, 2.992], [-5.077, 3.384, 2.992], [-1.692, 0.0, 2.992], [-10.152, -0.012, 4.186], [-6.767, -3.397, 4.18], [-6.766, -0.013, 4.181], [-3.382, -3.396, 4.181], [-3.382, -0.01, 4.182], [-3.382, 3.374, 4.183], [-6.763, -5.091, 5.376], [-6.765, -1.712, 5.371], [-6.758, 1.675, 5.371], [-3.375, -1.707, 5.372], [-3.374, 1.678, 5.376], [-3.379, 5.058, 5.379], [-5.068, -1.717, 6.553], [-8.448, 1.659, 6.558], [-5.063, 1.68, 6.564], [-8.452, -1.731, 6.569], [-1.682, 1.664, 6.574], [-1.686, -1.712, 6.574], [-5.055, -3.419, 7.738], [-5.054, -0.022, 7.735], [-8.447, -0.044, 7.749], [-1.676, -0.028, 7.774], [-5.062, 3.368, 7.773], [-1.688, 3.343, 7.776], [-6.741, -0.043, 8.909], [-6.731, -3.458, 8.925], [-3.379, -3.401, 8.953], [-3.381, -0.014, 8.949], [-3.353, 6.696, 8.966], [-3.381, 3.357, 8.992], [-6.712, -1.758, 10.063], [-6.747, 1.645, 10.107], [-6.725, -5.165, 10.143], [-3.372, -1.689, 10.149], [-3.407, 1.656, 10.171], [-3.356, 5.033, 10.23], [-8.329, -1.764, 11.296], [-5.079, -1.7, 11.32], [-1.674, 1.618, 11.307], [-8.386, 1.581, 11.359], [-5.124, 1.632, 11.368], [-1.711, -1.69, 11.41], [-8.117, -3.483, 12.43], [-4.809, -3.395, 12.49], [-7.961, -0.171, 12.563], [-5.373, -0.062, 12.596], [-5.3, 3.355, 12.56], [-1.956, 0.021, 12.608], [-6.294, -5.147, 13.512], [-3.205, 3.401, 13.88], [-0.826, -0.238, 14.87], [-6.536, -2.66, 14.888], [-3.996, -3.269, 15.052], [-5.341, 1.924, 15.118], [-8.65, -1.137, 15.191], [-2.858, 1.305, 15.345], [-5.324, -0.559, 16.028], [-2.832, -1.21, 16.133], [-6.488, -5.023, 16.295], [-4.116, 4.002, 16.284], [-7.533, 1.037, 15.574], [-8.396, -3.407, 16.534], [-5.228, -2.956, 17.424], [-4.16, 1.467, 17.55], [-9.73, -0.69, 17.507], [-6.06, 3.164, 17.824], [-7.151, -1.154, 17.745], [-1.591, 0.885, 17.866], [-2.855, 3.602, 18.834], [-8.489, 1.346, 18.741], [-3.988, -0.939, 18.746], [-7.106, -3.722, 19.147], [-5.963, 0.764, 19.261], [-4.851, 5.255, 19.151], [-3.901, -3.366, 20.113], [-2.774, 1.172, 20.155], [-8.396, -1.09, 20.117], [-4.747, 2.863, 20.462], [-6.976, -6.163, 20.425], [-5.866, -1.663, 20.431], [-8.354, -3.501, 21.452], [-7.253, 1.017, 21.48], [-2.705, -1.238, 21.431], [-3.524, 4.937, 21.773], [-5.799, -4.095, 21.795], [-4.674, 0.409, 21.785], [-7.152, -1.426, 22.789], [-6.031, 3.104, 22.809], [-1.519, 0.847, 22.817], [-4.607, -1.986, 23.069], [-3.494, 2.522, 23.093], [-9.145, 0.275, 23.132], [-4.793, 5.167, 24.042], [-7.064, -3.853, 24.081], [-5.883, 0.714, 24.093], [-9.061, -2.19, 24.477], [-7.916, 2.39, 24.474], [-3.38, 0.052, 24.452]]}}], "notes_on_the_results": {"notes": ["in cell 1 the two interfaces together are rich in the semiconductor's anions, as the search could choose among a face's endings and add atoms; a real contact with fewer to draw on could have another barrier", "the search could add or remove atoms at the chemical potentials given, as if from a reservoir, and the interface energy includes what that gained; had the two crystals been their only source, with pure elements left over, the same cells would give 1.58 J/m², or less if those elements reacted in turn"]}, "run_times": ["structure search with the learned potential PET-MAD (181 atoms): 699 s on 16 vCPUs (Intel Xeon).", "r²SCAN relaxation in our DFT code (181 atoms): 338 s on 16 vCPUs (AMD EPYC).", "r²SCAN single point in our DFT code (181 atoms): 760 s on 60 vCPUs (AMD EPYC)."]}